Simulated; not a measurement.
{"formula": "BaNbF6", "space_group": "R-3m", "property": "band gap and magnetic moments under pressure", "method": {"name": "r²SCAN, from cells of slightly less and more volume with the shape and atoms relaxed, at 0 K", "program": "dft", "known_error": "In our tests of r²SCAN on nine mostly stiff crystals without moments, the gap's dE/d ln V was on average 1.0 eV from the measured one and its dE/dP 7 meV per GPa, though a soft crystal's error per GPa can be many times that, and those tests say nothing of a magnet's slopes."}, "notes": ["The remaining notes are on the crystal's structure and ground state.", "r²SCAN can choose the wrong magnetic order, or give one to a crystal that really has none."], "caution": "Some of these results are doubtful; see the notes after them.", "values": {"gap_slope_with_pressure_meV_per_GPa": 3.8, "gap_slope_with_log_volume_eV": -0.16, "least_direct_gap_slope_with_log_volume_eV": -0.52, "log_moment_slope_with_log_volume": 0.03, "hydrostatic_bulk_modulus_GPa": 41.7}, "structure": {"cell": {"a": 6.6, "c": 15.226}, "sites": [["Ba", "3a", 0, 0, 0], ["Nb", "3b", 0, 0, 0.5], ["F", "18h", 0.1464, 0.8536, 0.57]], "relaxed_in": "r²SCAN", "starting_structure": "a calculated one from the Alexandria database"}, "ground_state": {"method": "r²SCAN", "program": "dft", "energy_above_hull_meV_per_atom": 94, "band_gap_eV": 0.74, "magnetic_order": "ferromagnetic", "kind_of_order_is_decided_in_this_method": false}, "notes_on_the_results": {"notes": ["With 2% less and more volume (steps of 0.02 in ln V), and the shape and atoms relaxed, in the same magnetic order, the pressure changes by +0.87 and −0.80 GPa, which is a bulk modulus of 41.7 GPa. Each 1% of volume changes a by 0.13% and c by 0.75%.", "The r²SCAN gap changes by +3 meV when squeezed and by −4 meV when stretched, so dE/d ln V is −0.16 eV and dE/dP is 3.8 meV per GPa.", "The least direct gap changes by +10 meV when squeezed and by −11 meV when stretched, so its dE/d ln V is −0.52 eV and its dE/dP is 12.5 meV per GPa.", "The integral of the spin density's size, which is 0.13 μB per atom, changes by −0.06% when squeezed and by +0.06% when stretched, so d ln m/d ln V is 0.03. The net moment doesn't change.", "Its elastic constants didn't settle whether the structure is mechanically stable, and these results are for it with its symmetry kept.", "A slope of under 1 eV in the volume is within the method's error, so even its sign is unsure.", "The remaining notes are on the crystal's structure and ground state.", "The crystal's relaxation began in space group Fm-3m with 8 atoms in the primitive cell, and didn't keep that symmetry.", "Another structure of this formula, one from OQMD in space group C2/m, lies 54 meV per atom below the crystal.", "The magnetic order is undecided, since the lowest states are too close to rank with confidence.", "The gap depends on the order: in r²SCAN and on the same k-points, another state, with opposed spins and no net moment, has a gap that is 0.06 eV wider.", "Without a U, the gap in r²SCAN of a compound with moments on an open d shell can be several times too narrow."]}, "run_times": {"this_property": ["r²SCAN relaxation in a fixed cell, 7 runs (8 atoms, 6×6×6 k-mesh, spin-polarised): from 8 s (1 step) to 12 s (3 steps) on 16 vCPUs, summing to 68 s.", "r²SCAN single point with band energies, 3 runs (8 atoms, 6×6×6 k-mesh, bands at 31 k-points, spin-polarised): 20 to 21 s each on 4 vCPUs (AMD EPYC), summing to 61 s.", "Together these used 22 vCPU-minutes."]}}